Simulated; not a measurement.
{"formula": "Tl2PtBrCl5", "space_group": "I4mm", "property": "refractive index and optical absorption", "method": {"name": "r²SCAN+rVV10 by independent particles, moved to HSE06's gap, without excitons, local fields, phonons or spin–orbit coupling", "program": "dft", "known_error": "In our tests on 54 crystals with direct gaps over 1.2 eV, it missed the refractive index measured below the gap by 3% on average, while Abbe numbers were about a quarter too high, and absorption near the edge was often only half the measured."}, "notes": ["Local fields would lower the index and the absorption most for light polarised perpendicular to its layers. In our tests on four layered semiconductors, that index less the one within the layers was 0.2 to 0.6 too high, so a large birefringence may be half the real one, and a small one many times too small or of the wrong sign. If p, d or f levels of Tl and Pt form a band edge, spin–orbit coupling mixes them, which can brighten a weak or forbidden transition, though not one that parity forbids.", "The onsets share the error of HSE06's gap. We have no test on such crystals, and in our tests on nine compounds of Pd, Pt or Ir without moments, none an oxide, fluoride or chloride, HSE06 missed the measured gap by 0.3 eV on average, either way.", "In our tests on five halides of Tl or Pb, HSE06's gap with the coupling was 0.4 to 1.0 eV narrower than the measured one.", "Coordinates of k are in the reciprocal axes of the conventional cell.", "The remaining notes are on the crystal's structure and ground state.", "In our tests on compounds of Rh, Ir, Pd, Pt or Au with oxygen or a halogen, the gap in r²SCAN+rVV10 was typically 30 to 50% narrower than HSE06's, which may itself be too wide."], "values": {"refractive_index_at_long_wavelengths": 2.2, "electronic_permittivity": 4.84, "refractive_index_at_589_nm": 2.31, "refractive_index_at_589_nm_by_polarisation": {"across c": 2.29, "along c": 2.35}, "birefringence_at_long_wavelengths": 0.038, "birefringence_at_589_nm": 0.058, "abbe_number": null, "onset_of_direct_absorption_at_1_per_μm_eV": 3.2, "onset_above_band_gap_eV": 0.86, "onset_of_direct_absorption_at_10_per_μm_eV": 3.55, "direct_absorption_at_589_nm_per_μm": 0, "efficiency_of_an_ideal_solar_cell_0.5_μm_thick_by_direct_absorption_percent": 5.8}, "structure": {"cell": {"a": 6.909, "c": 9.809}, "sites": [["Tl", "4b", 0, 0.5, 0], ["Pt", "2a", 0, 0, 0.2491], ["Br", "2a", 0, 0, 0.4992], ["Cl", "2a", 0, 0, 0.0102], ["Cl", "8c", 0.2382, 0.2382, 0.2498]], "relaxed_in": "r²SCAN+rVV10", "starting_structure": "a calculated one from the Alexandria database"}, "ground_state": {"method": "r²SCAN+rVV10", "program": "dft", "energy_above_hull_meV_per_atom": 3, "magnetic_order": "none"}, "notes_on_the_results": {"notes": ["Every transition is moved up by 0.82 eV, which makes the least direct gap 2.43 eV, as in HSE06. The band gap in HSE06 is 2.34 eV, and without phonons nothing is absorbed between the two.", "The transition across r²SCAN+rVV10's least direct gap, at the zone-boundary point k = (0.5, 0.5, 0), is weak: its Kane energy 2|p|²/m is 0.01 eV, as a mean over polarisations (0.02 across c and 0.00 along c). The first transition at that point whose mean Kane energy is 1 eV or more lies 0.99 eV higher.", "Direct absorption that is under 1 per μm, but can still matter in a thick piece, begins at the least direct gap of 2.43 eV.", "The polarisations' onsets lie close together: their spread, from where one reaches 1 per μm to where all do, is 0.03 eV.", "Up to 9 eV, the mean ε₂, smoothed by 0.1 eV, has peaks of 3.6 at 4.3 eV and 8.5 at 6.2 eV.", "The mean index rises by 0.1113 from 656 to 486 nm, for an Abbe number of 11.8, which doesn't count, since the crystal absorbs at or near those wavelengths.", "Sunlight (AM1.5G) offers 8.3 mA/cm² above the band gap of 2.34 eV, of which a film 500 nm thick on a mirror, with no reflection at its front, absorbs 3.1 by direct transitions. With only the radiative loss of a perfect absorber with that gap, a film's efficiency would be 5.8%."]}, "run_times": {"this_property": ["HSE06 single point with band energies (9 atoms, 75 k-points, bands at 6 k-points): 34 s on 16 vCPUs (Intel Xeon).", "r²SCAN+rVV10 single point with independent-particle optics (9 atoms, 75 k-points, 91 bands, k·p interpolation between the k-points): 29 s on 4 vCPUs (AMD EPYC).", "r²SCAN+rVV10 single point with independent-particle optics (9 atoms, 75 k-points, 1 k-point for the optics, 22 empty bands): 18 s on 4 vCPUs (AMD EPYC).", "Together these used 12 vCPU-minutes."]}}